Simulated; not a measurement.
{"formula": "WIr3", "space_group": "P6_3/mmc", "property": "core-level shift in X-ray photoemission", "of": {"line": "W 4f", "reference": "tungsten, in space group 229"}, "method": {"name": "r²SCAN without spin–orbit coupling, with a core electron lifted to the Fermi level on one atom in a supercell of 48 atoms, and the valence electrons relaxed (ΔSCF). Our own script subtracts the reference crystal's result", "program": "VASP 6.6.1", "known_error": "In our tests on 43 lines of metals it missed the measured shifts by 0.3 eV on average, and Pd's and Pt's in intermetallics were about 0.6 too high."}, "notes": ["A positive shift is a higher binding energy than the reference's. The initial-state part is from the level's depth in the ground state, and the screening part is positive where the hole is screened less well than in the reference. Satellites, vibrations and surfaces are left out.", "The level's depth is from the crystal's own cell, and the screening part from two runs of the supercell with the same settings, with the hole and without. There the hole's atom is a species of its own, and the others may have softer PAW files.", "The reference was calculated at its measured structure."], "structure": {"cell": {"a": 5.508, "c": 4.397}, "sites": [["W", "2c", "1/3", "2/3", 0.25], ["Ir", "6h", 0.8336, 0.6672, 0.25]], "relaxed_in": "r²SCAN", "starting_structure": "a measured one from the Crystallography Open Database"}, "values": {"binding_energy_from_the_fermi_level_eV": 32.17, "binding_energy_shift_eV": 0.77, "initial_state_part_eV": 0.99, "screening_part_eV": -0.22, "counted_from": "the Fermi level", "reference_counted_from": "the Fermi level"}, "ground_state": {"method": "r²SCAN", "program": "our DFT code", "energy_above_hull_meV_per_atom": 0, "magnetic_order": "none"}, "run_times": {"this_property": ["VASP, r²SCAN ground state with its core levels, 2 runs: 26 s (1 atom, 24×24×24 k-mesh) and 83 s (8 atoms, 891 k-points) on 16 vCPUs (AMD EPYC).", "VASP, r²SCAN ΔSCF core-level binding energy from a ground state and a core-hole run, 2 runs (4×4×4 k-mesh): 5.2 min (27 atoms) and 11 min (48 atoms) on 16 vCPUs.", "Together these used 4.7 vCPU-hours.", "Its runs, timed or not, include those on its reference."]}}